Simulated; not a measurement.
{"formula": "Sc3Fe7B2", "space_group": "R-3m", "property": "optical response and colour of a metal", "method": {"name": "r²SCAN", "program": "dft", "known_error": "In our tests on 21 metals, its reflectance near 633 nm missed the measured one by 4 percentage points in the median, but by 19 to 28 in copper, TiN and AuAl₂, and in an earlier test by 38 in VN."}, "notes": ["The spectrum is that of independent particles, without local fields or spin–orbit coupling. The free electrons' damping isn't calculated, but taken as 0.1 eV. The transitions between bands are smeared by 0.1 eV, and their lifetimes, which would smooth peaks and dips, are left out.", "A reflectance is a flat surface's at normal incidence, and the colour is that of its mirror reflection in daylight. They and ε are means over polarisations. The film is free-standing and has that mean ε, and the sunlight is AM1.5G. The sphere is far smaller than the wavelength, and a value for a range is a mean over photon energy.", "These are the figures of the magnetic order that is given, and can change much with that order. The plasma energy and colour can be far off if the moments are false.", "The lowest plasmon is taken as the first energy at which ε₁ rises through zero with an ε₂ under 2, or under 5 if that zero is sharp. The strongest peak of energy loss can lie far higher. Over 8 eV ε₁ often grazes zero, so the plasmon can be many eV wide, and another zero could have counted. Its energy hasn't been tested against measurement.", "The remaining notes are on the crystal's structure and ground state.", "r²SCAN puts the magnetic metals Cr, Fe and Co too low in energy beside many of their compounds, so one that has been made can seem unstable, most of all where that element is among its competing phases.", "r²SCAN can give a metal moments that are too large, or that the real one lacks, and can choose the wrong order."], "values": {"unscreened_plasma_energy_of_free_electrons_eV": 2.8, "least_unscreened_plasma_energy_over_polarisations_eV": 2.32, "polarisation_of_plasmon_and_onset": "along c", "lowest_plasmon_eV": 9.56, "interband_onset_eV": null, "reflectance_percent": {"450 nm": 52, "550 nm": 54, "633 nm": 58, "650 nm": 59}, "permittivity_at_633_nm": {"ε1": -3.5, "ε2": 21}, "interband_ε2": {"0.5 eV": 53, "0.75 eV": 47, "1 eV": 48, "1.25 eV": 40, "1.5 eV": 30, "2 eV": 20, "3 eV": 14, "5 eV": 8.6}, "plasmonic_quality_−ε1/ε2_at_633_nm": 0.17, "colour_CIELAB": {"L*": 79, "a*": 2, "b*": 3, "C*": 3}, "sunlight_absorbed_by_an_opaque_piece_percent": 41, "daylight_through_a_10_nm_film_percent": 24, "width_of_hyperbolic_range_eV": 0.0, "absorption_of_a_small_sphere_in_water_um2_per_um3": {"400 to 700 nm": 15, "700 to 1350 nm": 4.2}, "mean_interband_ε2_from_800_to_2500_nm": 43}, "structure": {"cell": {"a": 4.986, "c": 21.235}, "sites": [["Sc", "3a", 0, 0, 0], ["Sc", "6c", 0, 0, 0.143], ["Fe", "3b", 0, 0, 0.5], ["Fe", "18h", 0.1666, 0.8334, 0.2622], ["B", "6c", 0, 0, 0.3326]], "relaxed_in": "r²SCAN", "starting_structure": "a calculated one from the Alexandria database"}, "ground_state": {"method": "r²SCAN", "program": "dft", "energy_above_hull_meV_per_atom": 49, "magnetic_order": "ferrimagnetic"}, "notes_on_the_results": {"notes": ["The free electrons' plasma energy is 2.80 eV (2.3 across c and 3.6 along c). The plasmon is given for light polarised along c, where the crystal conducts best. With the transitions between bands, the lowest plasmon lies at 9.56 eV, where that polarisation's ε₁ rises through zero and ε₂, with the free electrons' part, is 1.9.", "For light polarised along c, the ε₂ of the transitions between bands is already over 1 at 0.3 eV, the lowest energy that is looked at, so no onset is given. A clear window, in which it stays under 1 just above the plasmon, is looked for only where the plasmon lies under 5 eV.", "The absorption of a small sphere of it in water has no strong, clear peak between 0.5 and 5 eV, but rises to 59 μm² per μm³ by 5 eV. The sphere's plasmon needs ε₁ near −3.5 and a small ε₂.", "From 0.42 eV to 1.34 eV, ε₁ is negative for one polarisation and positive for another. But to count as hyperbolic it has to be larger in size than ε₂ in both, and no such range is 0.05 eV wide. Within that stretch it comes nearest at 0.60 eV, where ε is 20 + 42i across c and −31 + 63i along c."]}, "run_times": {"this_property": ["r²SCAN single point with independent-particle optics (12 atoms, 784 k-points, 99 empty bands, k·p interpolation between the k-points, spin-polarised): 47 min on 16 vCPUs (AMD EPYC)."]}}